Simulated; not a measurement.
{"formula": "KRuIrO6", "space_group": "P312", "property": "relaxed structure and formation energy", "method": {"name": "r²SCAN", "program": "our DFT code", "known_error": "On oxides and halides in our tests, it missed measured formation enthalpies by 0.07 eV per atom and volumes by 1% on average. Its competing phases and elements may have used any of our builds. Put on one zero, their energies agreed within 0.13 meV per atom in nine of ten, but about one magnetic run in fifty ended in another state."}, "notes": ["A learned potential took the relaxation's first steps, and DFT finished it. No distortion of lower symmetry was looked for, except any that an order of spins or orbitals brings, so the crystal may be unstable against one.", "The values with spin–orbit coupling rest on a further run, with no atom moved and the spins started along c. All the others leave it out. In our tests on six compounds, our DFT code and VASP differed by 0.01 eV per atom on average in the coupling's effect on the formation energy.", "The hull is built from a list of measured and predicted phases of these elements, in the same method. Most of those were relaxed by a learned potential and then loosely by DFT, which in a few left the potential's cell as it was.", "In our tests the cohesive energies of 22 transition metals missed by 0.4 eV per atom on average, and a compound carries its elements' errors in proportion.", "The formation energy is relative to bcc K, hcp Ru, fcc Ir and O₂ molecules.", "Our list of phases has no other structure of this formula, so none was compared.", "Its two gaps alone don't show whether spin–orbit coupling has inverted the bands.", "With spin–orbit coupling a gap in r²SCAN is usually too narrow, unless the bands are inverted, so it needn't be nearer the real one than the gap without.", "The magnetic orders were compared without spin–orbit coupling, which is strong on Ru and Ir, and can change which is lowest.", "r²SCAN can choose the wrong magnetic order, or give one to a crystal that really has none."], "caution": "Some of these results are doubtful; see the notes after them.", "structure": {"cell": {"a": 5.227, "c": 5.788}, "sites": [["K", "1a", 0, 0, 0], ["Ru", "1d", "1/3", "2/3", 0.5], ["Ir", "1f", "2/3", "1/3", 0.5], ["O", "6l", -0.0011, 0.3829, 0.6785]], "relaxed_in": "r²SCAN", "before_relaxation": {"source": "a calculated one from the Alexandria database", "space_group": "P312", "cell": {"a": 5.332, "c": 5.806}, "sites": [["K", "1a", 0, 0, 0], ["Ru", "1d", "1/3", "2/3", 0.5], ["Ir", "1f", "2/3", "1/3", 0.5], ["O", "6l", 0.0007, 0.39, 0.6789]]}}, "values": {"formation_energy_eV_per_atom": -1.101, "energy_above_hull_meV_per_atom": 33, "cohesive_energy_eV_per_atom": 4.58, "band_gap_eV": 0.27, "gap_is_direct": true, "least_direct_gap_eV": 0.27, "density_g_per_cm3": 5.19, "volume_Å3_per_atom": 15.22, "magnetic_order": "ferrimagnetic", "kind_of_order_is_decided_in_this_method": true, "net_moment_μB_per_formula_unit": 0.0, "formation_energy_with_spin_orbit_eV_per_atom": -1.112, "band_gap_with_spin_orbit_eV": 0.16, "dimensions_of_bonding": 3, "is_polar": false, "nearest_neighbours_Å": {"Ir–O": 1.92, "Ru–O": 1.93, "K–O": 2.74}, "neighbours": {"K": "6 O at 2.74 Å [KO₆ octahedron, angles 79 to 101°]", "Ru": "6 O at 1.93 Å [RuO₆ octahedron, angles 77 to 97°]", "Ir": "6 O at 1.92 Å [IrO₆ octahedron, angles 77 to 97°]", "O": "1 Ir at 1.92 Å, 1 Ru at 1.93 Å (Ir–O–Ru 103°) and 1 K at 2.74 Å"}, "shortest_distances_of_other_pairs_Å": {"Ru–Ir": 3.02}, "lowest_mixture_of_other_formulas": [{"formula": "KRuO4", "space_group": "I4_1/a", "share_of_atoms": 0.667, "formation_energy_eV_per_atom": -1.226, "structure_is_from": "the Materials Project"}, {"formula": "IrO2", "space_group": "P4_2/mnm", "share_of_atoms": 0.333, "formation_energy_eV_per_atom": -0.949, "structure_is_from": "the Materials Project"}], "energy_above_that_mixture_meV_per_atom": 33}, "notes_on_the_results": {"notes": ["Through its 6 O, Ru shares edges with 3 Ir. Through its 6 O, Ir shares edges with 3 Ru. That count leaves out K.", "The band gap is direct, at a point near k = (0.34, 0.33, 0.01). Both edges of the gap belong to the spin of the positive moments. Here k is in the reciprocal axes of the conventional cell.", "Without a U, the gap in r²SCAN of a compound with moments on an open d shell can be several times too narrow."]}, "run_times": {"relaxation_and_ground_state": ["The learned potential PET-MAD, first guess at the structure, which DFT may not use (9 atoms): 9 s on 4 vCPUs (AMD EPYC).", "Our DFT code, r²SCAN single point, 2 runs (spin-polarised): 43 s (18 atoms, 75 k-points, light settings) and 1.7 min (9 atoms, 81 k-points) on 4 vCPUs (Intel Xeon).", "Our DFT code, r²SCAN relaxation (9 atoms, 150 k-points, spin-polarised, 6 steps): 11 s on 16 vCPUs (Intel Xeon).", "Our DFT code, r²SCAN single point, 10 runs: from 7 s (9 atoms, 5×5×5 k-mesh, light settings) to 37 s (9 atoms, 384 k-points, spin-polarised) on 4 vCPUs (Intel Xeon), summing to 2.9 min.", "Our DFT code, r²SCAN single point, 5 runs (18 atoms, spin-polarised): from 10 s (90 k-points, light settings) to 12 s (96 k-points, light settings) on 16 vCPUs (Intel Xeon), summing to 56 s.", "Our DFT code, r²SCAN single point with band energies (9 atoms, 392 k-points, bands at 114 k-points, spin-polarised): 20 s on 16 vCPUs (Intel Xeon).", "Our DFT code, r²SCAN single point with band energies, 3 runs (9 atoms, spin-polarised): from 11 s (5×5×5 k-mesh, bands at 12 k-points) to 31 s (392 k-points, bands at 14 k-points) on 4 vCPUs (Intel Xeon), summing to 66 s.", "Our DFT code, r²SCAN+SOC single point with band energies, 2 runs (9 atoms, 5×5×5 k-mesh): 10 s (bands at 12 k-points) and 10 s (with a search for the band edges over many further k-points) on 16 vCPUs (Intel Xeon).", "Together these used 55 vCPU-minutes."]}}